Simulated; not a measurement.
{"formula": "ZrTiNi2", "space_group": "Amm2", "property": "plasma frequency and Fermi velocity", "method": {"name": "r²SCAN", "program": "The DFT code and BoltzTraP2 26.3.1", "known_error": "In our tests on 28 metals, its plasma frequencies missed the measured ones by 13% in the median and were mostly too high, most of all in the magnets Fe and FeSn, at 1.7 and 2.6 times the measured."}, "notes": ["BoltzTraP2 interpolated the bands from 516 irreducible k-points. The sums over the Fermi surface are at 300 K, without spin–orbit coupling. The plasma frequency is Drude's, unscreened. All electrons are taken to have one mean free path λ, which isn't calculated. Correlations that make electrons heavier are left out."], "structure": {"cell": {"a": 3.992, "b": 3.106, "c": 9.745}, "sites": [["Zr", "2a", 0, 0, 0], ["Ti", "2b", 0.5, 0, 0.279], ["Ni", "2a", 0, 0, 0.7299], ["Ni", "2b", 0.5, 0, 0.5644]], "relaxed_in": "r²SCAN", "starting_structure": "a calculated one from the Materials Project"}, "values": {"plasma_frequency_eV": 3.26, "rms_fermi_velocity_1e5_m_per_s": 3.37, "resistivity_times_mean_free_path_1e-16_ohm_m2": 16.6, "lowest_plasma_frequency_eV": 2.96, "highest_plasma_frequency_eV": 3.78, "resistivity_times_mean_free_path_along_best_axis_1e-16_ohm_m2": 12.6, "resistivity_times_mean_free_path_along_worst_axis_1e-16_ohm_m2": 19.7}, "ground_state": {"method": "r²SCAN", "program": "dft", "energy_above_hull_meV_per_atom": 39, "magnetic_order": "none"}, "notes_on_the_results": {"notes": ["The plasma frequency is 3.78 eV along b, 2.99 along c and 2.96 along a, with a root mean square of 3.26. On their own k-mesh, these sums have 0.54 states per eV and atom at the Fermi level.", "The resistivity times λ is 12.6 × 10⁻¹⁶ Ω m² along b, 19.5 along a and 19.7 along c, with a harmonic mean of 16.6.", "The remaining notes are on the crystal's structure and ground state.", "Another structure of this formula, one from Alexandria in space group P2_1/m, lies 33 meV per atom below the crystal."]}, "run_times": {"this_property": ["r²SCAN single point with band energies, 3 runs (4 atoms, 756 k-points): from 16 s (bands at 216 k-points) to 39 s (bands at 516 k-points) on 4 vCPUs, summing to 75 s.", "BoltzTraP2, band interpolation and Boltzmann transport, 2 runs (4 atoms, 4 bands): 5 s (216 irreducible k-points) and 6 s (516 irreducible k-points) on 4 vCPUs (AMD EPYC).", "Together these used 5.7 vCPU-minutes."]}}